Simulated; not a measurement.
{"formula": "Ga3AlP4", "space_group": "P-43m", "property": "core-level shift in X-ray photoemission", "of": {"line": "Al 2p", "reference": "aluminium, in space group 225"}, "method": {"name": "r²SCAN without spin–orbit coupling, with a core electron taken out of one atom in a supercell of 32 atoms, and the valence electrons relaxed (ΔSCF). Our own script subtracts the reference crystal's result", "program": "VASP 6.6.1, with our DFT code and pydefect 0.10.1 for a charged supercell's images", "known_error": "In our tests on 31 lines of mostly covalent crystals with a gap and no oxygen or halogen, it missed the measured shifts by 0.3 eV on average, usually too high, and by about 0.9 in diamond, AlN and ZnS, while in ionic oxides most shifts were about 1 eV too high."}, "notes": ["The hole leaves the supercell charged. The screening part includes a correction of +0.27 eV for its periodic images, with the electrons' permittivity of 8.8 that our DFT code gives in r²SCAN.", "Counted from the valence band's top, as the known error's measurements of such crystals are too, a shift tells as much of that top as of the atom's charge. Counted from the Fermi level, as most spectra are, the line would lie higher by up to that top's real distance from the conduction band. The top is r²SCAN's, whose error differs between kinds of state, so a small shift between two crystals with unlike tops may be the functional's.", "A positive shift is a higher binding energy than the reference's. The initial-state part is from the level's depth in the ground state, and the screening part is positive where the hole is screened less well than in the reference. Satellites, vibrations and surfaces are left out.", "The level's depth is from the crystal's own cell, and the screening part from two runs of the supercell with the same settings, with the hole and without. There the hole's atom is a species of its own, and the others may have softer PAW files.", "The reference was calculated at its measured structure.", "The remaining notes are on the crystal's structure and ground state.", "The gap in r²SCAN is typically 20 to 30% too narrow, by our tests."], "structure": {"cell": {"a": 5.46}, "sites": [["Ga", "3c", 0, 0.5, 0.5], ["Al", "1a", 0, 0, 0], ["P", "4e", 0.25, 0.25, 0.25]], "relaxed_in": "r²SCAN", "starting_structure": "an ordered model of a disordered alloy, made by putting other elements into a structure from the Materials Project or the Crystallography Open Database and relaxing it with the learned potential PET-OMat"}, "values": {"binding_energy_from_the_valence_band_top_eV": 72.54, "binding_energy_shift_eV": -0.16, "initial_state_part_eV": -0.93, "screening_part_eV": 0.76, "counted_from": "the valence band's top", "reference_counted_from": "the Fermi level"}, "ground_state": {"method": "r²SCAN", "program": "our DFT code", "energy_above_hull_meV_per_atom": 3, "magnetic_order": "none"}, "run_times": {"this_property": ["Our DFT code, r²SCAN DFPT permittivity and Born charges with their ground state (8 atoms, 108 k-points, 256-point k-mesh for the density and further k-points of its own for the field's response): 27 s on 4 vCPUs (AMD EPYC).", "pydefect, image-charge correction: 3 s on 4 vCPUs (AMD EPYC).", "Its runs, timed or not, include those on its reference."]}}